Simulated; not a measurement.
{"formula": "BaPtS3", "space_group": "P6_3/mmc", "property": "electric field gradients and quadrupole couplings", "method": {"name": "r²SCAN", "program": "dft", "known_error": "In our tests on 74 crystals, 83 quadrupole couplings of various elements lay typically 10% from the measured ones, and within 25% four times in five, though small ones can be far off."}, "notes": ["The gradients are for atoms at rest. Vzz is the tensor's principal value of largest size. A coupling is the size of eQVzz/h, for the isotope's tabulated quadrupole moment Q (Stone, IAEA, INDC(NDS)-0833, 2021).", "Spin–orbit coupling is left out, which can move the gradients at and beside Pt. In our tests it moved some heavy elements' by next to nothing, and Bi's in Bi₂Se₃ by over half."], "structure": {"cell": {"a": 6.68, "c": 6.171}, "sites": [["Ba", "2c", "1/3", "2/3", 0.25], ["Pt", "2a", 0, 0, 0], ["S", "6h", 0.8412, 0.6824, 0.25]], "relaxed_in": "r²SCAN", "starting_structure": "a calculated one from the Open Quantum Materials Database"}, "values": {"sites": {"Ba": {"Vzz_1e21_V_per_m2": 14.6, "asymmetry": 0.0, "isotope": "137Ba", "quadrupole_coupling_size_MHz": 83.1, "highest_NQR_line_MHz": 41.5}, "Pt": {"Vzz_1e21_V_per_m2": null}, "S": {"Vzz_1e21_V_per_m2": -16.8, "asymmetry": 0.04, "Vzz_axis": "at right angles to c", "isotope": "33S", "quadrupole_coupling_size_MHz": 28.1, "highest_NQR_line_MHz": 14.1}}}, "ground_state": {"method": "r²SCAN", "program": "dft", "energy_above_hull_meV_per_atom": 63, "magnetic_order": "none"}, "notes_on_the_results": {"notes": ["In 10²¹ V/m², Vzz comes out as +1.95 (asymmetry 0.00) at Pt. That isn't given as a value, since it's what is left of large parts that cancel, on which our codes have disagreed.", "Among the atoms of S, Vzz lies along 3 different directions.", "By Löwdin's projections, S's p orbital along the axis of Vzz holds 1.77 electrons, and the two across it 1.41 each on average. These counts move charge from anions to cations, so they compare only between sites with like neighbours, and to about 0.03 electron. In our tests such counts followed large changes of a gradient, but not always those of about 10%.", "The remaining notes are on the crystal's structure and ground state.", "At its size, the gap in r²SCAN is typically 20 to 40% too narrow, by our tests, and can be under half the real one."]}, "run_times": {"this_property": ["r²SCAN single point with electric field gradients (10 atoms, 6×6×6 k-mesh): 9 s on 4 vCPUs (AMD EPYC).", "r²SCAN single point (10 atoms, 6×6×6 k-mesh): 11 s on 4 vCPUs (AMD EPYC).", "Together these used 80 vCPU-seconds."]}}